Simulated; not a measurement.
{"formula": "Rb2IrCl2F4", "space_group": "C2/m", "property": "Bader charges", "method": {"name": "r²SCAN, with Bader's analysis of the density", "program": "our DFT code", "known_error": "In our tests on over 100 crystals, our DFT code's and VASP's mean charges of an element differed by 0.01 e in the median, and by about 0.3 e at most, in perchlorates, where our DFT code's match a calculation with all the electrons."}, "notes": ["A Bader charge is not an oxidation state: in a salt it's usually smaller, and in an alloy it also counts how the atoms share the space.", "Our own script averages the atoms' charges, and gives any maximum of the density on a bond between two like atoms of a non-metal or metalloid to those atoms.", "The values leave out spin–orbit coupling.", "The remaining notes are on the crystal's structure and ground state.", "With spin–orbit coupling a gap in r²SCAN is usually too narrow, so it needn't be nearer the real one than the gap without.", "The magnetic orders were compared without spin–orbit coupling, which is strong on Ir, and can change which is lowest.", "r²SCAN can choose the wrong magnetic order, or give one to a crystal that really has none."], "caution": "The crystal's structure or ground state is in some doubt; see the notes after the results.", "structure": {"cell": {"a": 11.791, "b": 6.257, "c": 5.117, "beta": 92.41}, "sites": [["Rb", "4i", 0.3604, 0, 0.3235], ["Ir", "2a", 0, 0, 0], ["Cl", "4i", 0.1779, 0, 0.8128], ["F", "8j", 0.0545, 0.2255, 0.2322]], "relaxed_in": "r²SCAN", "starting_structure": "a calculated one from the Alexandria database"}, "values": {"mean_charges_e": {"Rb": 0.9, "Ir": 1.9, "Cl": -0.55, "F": -0.65}, "mean_basin_volumes_Å3": {"Rb": 26.3, "Ir": 12.8, "Cl": 29.6, "F": 16.0}}, "ground_state": {"method": "r²SCAN", "program": "our DFT code", "energy_above_hull_meV_per_atom": 32, "magnetic_order": "antiferromagnetic", "kind_of_order_is_decided_in_this_method": false}, "notes_on_the_results": {"notes": ["The remaining notes are on the crystal's structure and ground state.", "The magnetic order is undecided, since the lowest states are too close to rank with confidence.", "The gap depends on the order: in r²SCAN and on the same k-points, another state, with a net moment of 1.0 μB per formula unit, has a gap that is 0.10 eV narrower.", "Without a U, the gap in r²SCAN of a compound with moments on an open d shell can be several times too narrow."]}, "run_times": {"this_property": ["Our DFT code, r²SCAN single point with Bader charges (18 atoms, 128 k-points, spin-polarised): 81 s on 16 vCPUs (Intel Xeon)."]}}